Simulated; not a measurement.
{"formula": "ScCu2P2", "space_group": "P-3m1", "property": "optical response and colour of a metal", "method": {"name": "r²SCAN", "program": "dft", "known_error": "In our tests on 21 metals, its reflectance near 633 nm missed the measured one by 4 percentage points in the median, but by 19 to 28 in copper, TiN and AuAl₂, and in an earlier test by 38 in VN."}, "notes": ["The spectrum is that of independent particles, without local fields or spin–orbit coupling. The free electrons' damping isn't calculated, but taken as 0.1 eV. The transitions between bands are smeared by 0.1 eV, and their lifetimes, which would smooth peaks and dips, are left out.", "A reflectance is a flat surface's at normal incidence, and the colour is that of its mirror reflection in daylight. They and ε are means over polarisations. The film is free-standing and has that mean ε, and the sunlight is AM1.5G. The sphere is far smaller than the wavelength, and a value for a range is a mean over photon energy. The dip is the lowest clear local minimum from 390 to 750 nm, and its place is only rough.", "r²SCAN puts the filled d bands of Cu too high, so any transitions from them begin too low, in a true metal by some tenths of an eV.", "The lowest plasmon is taken as the first energy at which ε₁ rises through zero with an ε₂ under 2, or under 5 if that zero is sharp. The strongest peak of energy loss can lie far higher. Over 8 eV ε₁ often grazes zero, so the plasmon can be many eV wide, and another zero could have counted. Its energy hasn't been tested against measurement."], "values": {"unscreened_plasma_energy_of_free_electrons_eV": 5.0, "least_unscreened_plasma_energy_over_polarisations_eV": 4.87, "polarisation_of_plasmon_and_onset": "none, as they are those of the mean ε", "lowest_plasmon_eV": 18.34, "interband_onset_eV": null, "reflectance_percent": {"450 nm": 35, "550 nm": 35, "633 nm": 35, "650 nm": 34}, "permittivity_at_633_nm": {"ε1": 4.1, "ε2": 9.1}, "dip_in_reflectance": {"wavelength_nm": 490, "reflectance_percent": 30}, "interband_ε2": {"0.5 eV": 14, "0.75 eV": 8.9, "1 eV": 6.2, "1.25 eV": 6.4, "1.5 eV": 7.4, "2 eV": 8.9, "3 eV": 12, "5 eV": 6.3}, "colour_CIELAB": {"L*": 65, "a*": 3, "b*": 0, "C*": 3}, "sunlight_absorbed_by_an_opaque_piece_percent": 52, "daylight_through_a_10_nm_film_percent": 44, "width_of_hyperbolic_range_eV": 0.0, "absorption_of_a_small_sphere_in_water_um2_per_um3": {"400 to 700 nm": 15, "700 to 1350 nm": 13}, "mean_interband_ε2_from_800_to_2500_nm": 7.8}, "structure": {"cell": {"a": 3.805, "c": 6.143}, "sites": [["Sc", "1a", 0, 0, 0], ["Cu", "2d", "1/3", "2/3", 0.3627], ["P", "2d", "1/3", "2/3", 0.7484]], "relaxed_in": "r²SCAN", "starting_structure": "a calculated one, made by putting other elements into a structure from the Materials Project or the Crystallography Open Database and relaxing it with the learned potential PET-OMat"}, "ground_state": {"method": "r²SCAN", "program": "dft", "energy_above_hull_meV_per_atom": 0, "magnetic_order": "none"}, "notes_on_the_results": {"notes": ["The free electrons' plasma energy is 5.00 eV (5.1 across c and 4.9 along c). The mean ε₁ first rises through zero at 1.45 eV, but with an ε₂ of 8.0 that is too damped to count as a plasmon. The lowest zero that is sharp, or has little loss, is the plasmon at 18.34 eV.", "Up to 8 eV, the mean ε₂ of the transitions between bands has local peaks of 9.2 at 2.1 eV, 12 at 3.2 eV and 8.1 at 6.2 eV. It is already over 1 at 0.3 eV, the lowest energy that is looked at, so no onset is given. A clear window, in which it stays under 1 just above the plasmon, is looked for only where the plasmon lies under 5 eV.", "Between 0.5 and 5 eV, a small sphere of it in water absorbs with its most prominent peak at 1.32 eV, where its cross-section for each volume is 18 μm² per μm³ and ε is −3.4 + 7.8i for the polarisation that absorbs most. By 5 eV that cross-section has risen further, to 57. The sphere's plasmon needs ε₁ near −3.5 and a small ε₂.", "From 4.16 eV to 4.87 eV, ε₁ is negative for one polarisation and positive for another, and that is the widest of several such stretches. But to count as hyperbolic it has to be larger in size than ε₂ in both, and no such range is 0.05 eV wide. Within that stretch it comes nearest at 4.28 eV, where ε is 0.70 + 9.6i across c and −0.70 + 10i along c."]}, "run_times": {"this_property": ["r²SCAN single point with independent-particle optics (5 atoms, 972 k-points, 29 empty bands): 6.1 min on 4 vCPUs (AMD EPYC)."]}}